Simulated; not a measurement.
{"formula": "ScHf4NbSi4", "space_group": "P4/m", "property": "orbital make-up of the electronic states", "method": {"name": "r²SCAN, with Löwdin's projections of the states", "program": "our DFT code", "known_error": "In our tests on 61 crystals, our DFT code and VASP agreed within 0.05 eV on a centre and 1 point on a share nine times in ten, but another choice of orbitals often changes a share by 10 to 60% of itself, and typically moves a centre by 0.1 eV, or by 0.3 for an early metal's d and 0.7 for a metal's p."}, "notes": ["Our DFT code projects the states on free atoms' orbitals, made orthogonal by Löwdin's method, and our own script averages over energy, so counts and shares are approximate.", "A shell's centre is the mean energy of the middle 80% of its filled states, over all its element's atoms, and its marks are the means around their 10% and 90% points. Its count includes its share of the bonds, so a formally empty shell has one too.", "Energies are from the Fermi level, and states are counted down to −17 eV. A shell may have gaps between its marks, so its centre is a mean and needn't be a level. Weight in a distant band can pull a mark far out, and the centre too.", "Densities of states are of both spins, and are converged to about 5%, except beside narrow peaks and in dips. Those at the Fermi level are averaged over about 0.1 eV, so beside a steep edge they take in its tail.", "The rest of the states lies in shells that aren't named, such as most elements' outer s, or in no orbital, as between the atoms. Most metals' empty p shells aren't projected on, so their neighbours' counts and shares take in part of that weight.", "The d shell of Sc is wide enough to take in part of the neighbours' states, so its weight in the filled states and at the Fermi level can be too high.", "These states are calculated without spin–orbit coupling, which would split Hf 5d."], "caution": "The crystal's structure or ground state is in some doubt; see the notes after the results.", "values": {"filled_shells": {"Sc 3d": {"electrons_per_atom": 1.9, "centre_eV": -1.48, "lower_mark_eV": -5.1, "upper_mark_eV": -0.2}, "Hf 5d": {"electrons_per_atom": 3.2, "centre_eV": -2.29, "lower_mark_eV": -6.5, "upper_mark_eV": -0.5}, "Nb 4d": {"electrons_per_atom": 4.3, "centre_eV": -1.76, "lower_mark_eV": -4.8, "upper_mark_eV": -0.4}, "Si 3p": {"electrons_per_atom": 3.0, "centre_eV": -3.35, "lower_mark_eV": -6.4, "upper_mark_eV": -1.4}}, "states_at_the_fermi_level_per_eV_per_atom": 0.62, "mean_states_per_eV_per_atom_in_ranges_from_the_fermi_level": {"−1.5 to 0 eV": 0.69, "−0.3 to 0 eV": 0.59, "0 to 0.3 eV": 0.62, "0 to 1.5 eV": 0.42}, "shares_at_the_fermi_level_percent": {"Hf 5d": 49, "Sc 3d": 21, "Nb 4d": 13, "Si 3p": 7, "the rest": 9}, "states_at_the_fermi_level_per_eV_per_atom_of_its_element": {"Sc 3d": 1.31, "Hf 5d": 0.77, "Nb 4d": 0.81, "Si 3p": 0.11}}, "structure": {"cell": {"a": 6.917, "c": 3.702}, "sites": [["Sc", "1a", 0, 0, 0], ["Hf", "4k", 0.182, 0.3343, 0.5], ["Nb", "1c", 0.5, 0.5, 0], ["Si", "4j", 0.1241, 0.6241, 0]], "relaxed_in": "r²SCAN", "starting_structure": "a calculated one, made by putting other elements into a structure from the Materials Project or the Crystallography Open Database and relaxing it with the learned potential PET-OMat"}, "ground_state": {"method": "r²SCAN", "program": "our DFT code", "energy_above_hull_meV_per_atom": 30, "magnetic_order": "ferromagnetic"}, "notes_on_the_results": {"notes": ["Within 1.5 eV of the Fermi level the density of states, per eV and atom and averaged over about 0.1 eV, is highest (0.88) at −1.00 eV. Within 1.5 eV of the Fermi level it is lowest (0.22) at +0.85 eV.", "The remaining notes are on the crystal's structure and ground state.", "DFT often gives a metal weak moments that the real one lacks, so this one's may not be real."]}, "run_times": {"this_property": ["Our DFT code, r²SCAN single point with density of states, 2 runs (10 atoms, 1,800-point k-mesh for the density of states, spin-polarised): 64 s (250 k-points) and 1.7 min (960 k-points) on 16 vCPUs (AMD EPYC)."]}}